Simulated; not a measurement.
{"formula": "NaCr5S8", "space_group": "Cm", "property": "magnetic ground state among collinear orders", "method": {"name": "r²SCAN", "program": "dft", "known_error": "On insulators without a U in our tests, it told rightly whether a magnet has a net moment or is an antiferromagnet in 124 of 135, missed measured ordered moments by 0.4 μB on average, and gave an order to 9 of 22 that really have none. Its competing phases and elements may have used any of our builds. Put on one zero, their energies agreed within 0.13 meV per atom in nine of ten, but about one magnetic run in fifty ended in another state."}, "notes": ["The moments are spins alone, and a site's is that within a sphere whose radius is about 0.4 of its atom's shortest bond.", "A label such as Cr3 counts that element's sites, in the structure's order."], "caution": "Some of these results are doubtful; see the notes after them.", "values": {"magnetic_order": "ferrimagnetic", "kind_of_order_is_decided_in_this_method": false, "net_moment_μB_per_formula_unit": 3.0, "magnetisation_T": 0.14, "site_moments_μB": {"Cr3": 2.65, "Cr5": 2.72, "Cr1": -2.65, "Cr4": -2.61, "Cr2": 2.61, "S8": -0.04, "S3": 0.03, "S5": 0.04, "S4": -0.09}, "list_of_orders": [{"order": "spins opposed in all of the Cr–Cr pairs at 3.06 Å, none at 3.35 Å, none at 3.41 Å, all at 4.34 Å and all at 4.64 Å", "energy_meV_per_magnetic_atom": -0.9}, {"order": "parallel spins", "energy_meV_per_magnetic_atom": 0}, {"order": "the ground state's order (spins opposed in all of the Cr–Cr pairs at 3.06 Å, all at 3.35 Å, half at 3.41 Å, half at 4.34 Å and all at 4.64 Å)", "energy_meV_per_magnetic_atom": 0.5}, {"order": "spins opposed in half of the Cr–Cr pairs at 3.06 Å, none at 3.35 Å, half at 3.41 Å, none at 4.34 Å and half at 4.64 Å", "energy_meV_per_magnetic_atom": 1.0}]}, "structure": {"cell": {"a": 17.991, "b": 3.474, "c": 8.497, "beta": 106.5}, "sites": [["Na", "2a", 0, 0, 0], ["Cr", "2a", 0.1275, 0, 0.4821], ["Cr", "2a", 0.1778, 0, 0.8485], ["Cr", "2a", 0.4733, 0, 0.5087], ["Cr", "2a", 0.766, 0, 0.1748], ["Cr", "2a", 0.815, 0, 0.5418], ["S", "2a", 0.0485, 0, 0.6628], ["S", "2a", 0.2334, 0, 0.357], ["S", "2a", 0.3034, 0, 0.0262], ["S", "2a", 0.3922, 0, 0.6946], ["S", "2a", 0.5531, 0, 0.3221], ["S", "2a", 0.6394, 0, 0.9976], ["S", "2a", 0.7094, 0, 0.6683], ["S", "2a", 0.8943, 0, 0.3628]], "relaxed_in": "r²SCAN", "starting_structure": "a calculated one, made by putting other elements into a structure from the Materials Project or the Crystallography Open Database and relaxing it with the learned potential PET-OMat"}, "ground_state": {"method": "r²SCAN", "program": "dft", "energy_above_hull_meV_per_atom": 13}, "notes_on_the_results": {"notes": ["By their coarse meshes of k-points, the list's energies can be several meV off.", "The crystal's relaxation moved far from the starting structure.", "The crystal's relaxation began in space group C2/m with 14 atoms in the primitive cell, and didn't keep that symmetry.", "The magnetic order is undecided, since the lowest states are too close to rank with confidence. One of them has opposed spins and no net moment, and the values are for another. Spins are opposed in all of the Cr1–Cr2 pairs at 2.99 Å and in all of the Cr4–Cr5 pairs at 2.99 Å.", "This is the lowest state found from 33 collinear starts. The list's distances and energies, per Cr, are from rougher runs with fewer k-points, on the structure relaxed from parallel spins. With the two compared states relaxed and with the full k-points, this state lies 17.1 meV per Cr below parallel spins. The order that is lowest in the list has no final run to set against this one, so the pattern of the opposed spins is in doubt. In the rougher runs, an opposed order at +0.5 meV per Cr has a gap in r²SCAN that is 0.34 eV wider than parallel spins'. The list leaves out further states, from +1.6 up.", "This order ends lower than in the list, after a relaxation that strains the crystal by up to 1.3% and shifts atoms by up to 0.51 Å.", "Without a U, the gap in r²SCAN of a compound with moments on an open d shell can be several times too narrow."]}}